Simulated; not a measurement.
{"material": "amorphous Al₅₅Ca₂₆P₁₉ oxide", "nominal_atomic_percent": {"Al": 21.48, "Ca": 10.16, "O": 60.94, "P": 7.42}, "how_its_cells_were_made": "The learned potential PET-MAD-S 1.6 cooled 6 melts of about 99 atoms (starting temperature 3000 to 3800 K) at 66 to 83 K/ps, with its pressure corrected to DFT's, to 45% of their starting temperature, and then to 300 K in a few ps. VASP, in r²SCAN+rVV10 without spin, then relaxed each glass's atoms and volume at 0 K. Springs kept the hot anions from pairing. So fast a quench leaves more disorder than a real glass has, and the composition may really crystallise or unmix.", "cells": 6, "density": {"method": "The volume that VASP's r²SCAN+rVV10 gave after the learned potential's quench.", "known_error": "It was 4% from the measured density (root mean square) in 45 oxide glasses and dense films.", "g_per_cm3": 2.93}, "thermal_conductivity": {"method": "Calculated by the harmonic theory of Allen and Feldman, in r²SCAN+rVV10 without spin, by our plane-wave PAW DFT code. That relaxed each cell's atoms again at its volume, to 0.003 eV/Å, and found its force constants by perturbation theory, at 500 eV and Γ. They were interpolated to 4×4×4 wavevectors, with the long-ranged forces of the Born charges. A mode's diffusivity sums its couplings to the others by the heat flux, and we gave that sum's delta function a Gaussian's standard deviation of 1.3 to 1.4 meV, which is four spacings of the lower half of the modes. The modes have Bose–Einstein statistics, and the structure is frozen at every temperature. Anharmonicity, the long free paths of sound waves, any electrons' heat and a film's interfaces are left out.", "known_error": "It usually reads low, and it failed its check on films. For about 55 bulk oxide glasses at room temperature, it gave a median 0.8 of the measured value, and 0.65 to 1.1 for eight in ten. About a quarter of those were measured as diffusivities, which we multiplied by our own heat capacities. For 19 oxide and nitride films the median was 0.8 too, but that range was 0.5 to 1.6, and it predicted the changes between one laboratory's films no better than assuming none. In–Zn and In–Ga–Zn oxides read 0.45 to 0.75, and no oxide of Hf or Zr could be checked. Other temperatures are nearly unchecked, and the cold values can be much lower still, as Si₃N₄'s was at 100 K.", "numerical_tests": "In tests on three to fourteen oxide cells each, other k-points, a higher cutoff or HSE06 moved the value at 300 K by under 2%. Twice the atoms moved Al₂O₃'s by 2%, and SiO₂'s by −1 ± 8%. VASP's force constants, with our own sum, agreed within 3% in two cells.", "at_300_k_w_per_m_k": 0.955, "its_standard_error_over_the_cells": 0.02, "by_cell_at_300_k_w_per_m_k": {"1": 0.954, "2": 0.911, "3": 0.988, "4": 0.905, "5": 0.947, "6": 1.03}, "thermal_diffusivity_at_300_k_mm2_per_s": 0.434, "by_temperature_w_per_m_k": {"100 K": 0.472, "150 K": 0.665, "200 K": 0.797, "250 K": 0.889, "300 K": 0.955, "400 K": 1.04, "500 K": 1.09, "600 K": 1.12}}, "minimum_thermal_conductivity": {"method": "Cahill and Pohl's formula, for comparison, with the speeds of sound from Voigt's averages of VASP's r²SCAN+rVV10 elastic constants. For those a learned potential proposed how the ions follow a strain.", "known_error": "For about 75 oxides and nitrides, the value at 300 K was a median 1.0 times the measured one, and 0.7 to 1.6 for eight in ten. Such cells' Young's moduli average about a fifth under the measured ones, so the speeds are probably a tenth low.", "longitudinal_and_transverse_speeds_km_per_s": [6.49, 3.55], "at_300_k_w_per_m_k": 1.2, "at_high_temperature_w_per_m_k": 1.4}, "thermodynamics": {"method": "Our harmonic sums over the same r²SCAN+rVV10 modes of our DFT code, at constant volume.", "known_error": "They weren't checked against measurements. They leave out anharmonicity, expansion, the glass transition and the configurational entropy.", "heat_capacity_j_per_g_k": {"100 K": 0.27, "150 K": 0.429, "200 K": 0.561, "250 K": 0.667, "300 K": 0.751, "400 K": 0.87, "500 K": 0.946, "600 K": 0.995}, "vibrational_entropy_at_300_k_j_per_k_and_mole_of_atoms": 15.6, "zero_point_energy_mev_per_atom": 88.8}, "vibrations": {"method": "Our sums over the same harmonic r²SCAN+rVV10 modes and Allen–Feldman diffusivities of our DFT code, with the cells pooled. A participation ratio is 1 where all atoms share a mode's energy equally.", "known_error": "They weren't checked against measurements. In four cells of various glasses, VASP's wavenumbers agreed within about 5 cm⁻¹ (root mean square). So small a cell describes the lowest band poorly, and overstates a localised mode's participation ratio.", "columns": ["per cent of the modes", "their mean diffusivity in mm²/s", "per cent of the conductivity at 300 K", "their mean participation ratio at Γ", "per cent of the infrared intensity at Γ, by the Born charges of every cell"], "by_wavenumber_per_cm": {"0 to 100": [5.0, 0.852, 14.9, 0.33, 0.7], "100 to 200": [14.7, 0.611, 30.0, 0.41, 3.5], "200 to 300": [15.3, 0.493, 23.4, 0.44, 6.3], "300 to 400": [13.0, 0.371, 13.4, 0.43, 7.2], "400 to 500": [10.9, 0.291, 7.7, 0.38, 10.1], "500 to 600": [9.8, 0.229, 4.6, 0.35, 10.4], "600 to 700": [8.6, 0.223, 3.2, 0.3, 10.9], "700 to 800": [5.9, 0.171, 1.3, 0.18, 11.0], "800 to 900": [4.8, 0.142, 0.7, 0.11, 11.1], "900 to 1000": [4.5, 0.098, 0.3, 0.08, 9.1], "1000 to 1100": [4.1, 0.124, 0.3, 0.09, 10.0], "1100 to 1200": [2.7, 0.161, 0.2, 0.08, 7.5], "1200 to 1300": [0.6, 0.081, 0.0, 0.04, 2.1]}}, "dielectric_response": {"method": "Perturbation theory in r²SCAN+rVV10 by our DFT code, on a shifted 2×2×2 mesh, with the ions' part from the harmonic modes at Γ. One soft mode can dominate that part in a cell, so these are medians over every cell.", "known_error": "These weren't themselves checked against measurements. In 356 oxide cells both constants were a median 2% above those of a method in VASP, whose static constant erred by about 25% against measured oxides. That one was 1.6 to 1.8 times too high for five of nine films with much La or Zr, and only 0.4 to 0.6 of the four highest measured constants, those of Nb₂O₅, SrTa₂O₆, LaLuO₃ and a bismuth borate.", "electronic_dielectric_constant": 2.68, "static_dielectric_constant": 8.5, "mean_born_charges_e": {"Al": 2.65, "Ca": 2.4, "O": -1.75, "P": 3.43}}, "run_times": ["r²SCAN+rVV10 relaxation, perturbation theory with a field and Allen–Feldman sums in our DFT code, 6 runs (97 to 103 atoms): 411 to 553 s each on 16 vCPUs (AMD EPYC)."]}